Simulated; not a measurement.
{"formula": "Ra3Bi2FeO9", "space_group": "P-3m1", "property": "magnetic ground state among collinear orders", "method": {"name": "r²SCAN+U (U = 2.5 eV on Fe)", "program": "dft", "known_error": "On oxides and halides with a U in our tests, it told rightly whether a magnet has a net moment or is an antiferromagnet in 158 of 184, missed measured ordered moments by 0.3 μB on average, and gave an order to 10 of 11 that really have none."}, "notes": ["The moments are spins alone, and a site's is that within a sphere whose radius is about 0.4 of its atom's shortest bond.", "A label such as O1 counts that element's sites, in the structure's order.", "The values with spin–orbit coupling rest on a further run, with no atom moved and the spins started along c. All the others leave it out.", "Nearly all the compounds of Ra from which the hull is built are copies of like elements' compounds, so a missing competing phase is likelier than usual."], "caution": "Some of these results are doubtful; see the notes after them.", "values": {"magnetic_order": "antiferromagnetic", "kind_of_order_is_decided_in_this_method": true, "net_moment_μB_per_formula_unit": 0.0, "site_moments_μB": {"Fe": [3.92, -3.92], "O1": [0.03, -0.03, 0.0], "O2": [0.04, -0.04]}, "with_spin_orbit": {"sizes_of_spin_moments_μB": {"Fe": 3.91}}, "without_it_on_the_same_k_points": {"sizes_of_spin_moments_μB": {"Fe": 3.92}}, "list_of_orders": [{"order": "the ground state's order (spins opposed in 2/3 of the Fe–Fe pairs at 6.01 Å and none at 7.39 Å)", "energy_meV_per_magnetic_atom": -29}, {"order": "spins opposed in 2/3 of the Fe–Fe pairs at 6.01 Å and all at 7.39 Å", "energy_meV_per_magnetic_atom": -3.7}, {"order": "parallel spins", "energy_meV_per_magnetic_atom": 0}, {"order": "spins opposed in none of the Fe–Fe pairs at 6.01 Å and all at 7.39 Å", "energy_meV_per_magnetic_atom": 31}]}, "structure": {"cell": {"a": 6.015, "c": 7.391}, "sites": [["Ra", "1a", 0, 0, 0], ["Ra", "2d", "1/3", "2/3", 0.3374], ["Bi", "2d", "1/3", "2/3", 0.821], ["Fe", "1b", 0, 0, 0.5], ["O", "3e", 0.5, 0, 0], ["O", "6i", 0.1607, 0.8393, 0.66]], "relaxed_in": "r²SCAN+U (U = 2.5 eV on Fe)", "starting_structure": "a guess, made by putting other elements into another crystal's structure, with its cell estimated from like compounds, by learned potentials and a fit to DFT's volumes"}, "ground_state": {"method": "r²SCAN+U", "program": "dft", "energy_above_hull_meV_per_atom": 3}, "notes_on_the_results": {"notes": ["By their coarse meshes of k-points, the list's energies can be several meV off.", "Spins are opposed in 2/3 of the Fe–Fe pairs at 6.01 Å and in none at 7.39 Å. The spins form alternating (100) layers, 5.2 Å apart. With its spins parallel, the net moment is 4.55 μB per formula unit, which counts the spin outside the spheres too.", "This is the lowest state found from five collinear starts. The list's distances and energies, per Fe, are from rougher runs with fewer k-points, on the structure relaxed from parallel spins. With the two compared states relaxed and with the full k-points, this state lies 26 meV per Fe below parallel spins. The list leaves out the state without moments, which lies at +3571.", "By our own fit to the orders' energies, the Fe–Fe pairs at 6.01 Å favour opposed spins, yet this order has 1/3 of them parallel. So a non-collinear order, which this search leaves out, may be lower.", "The electrons with a U may settle in several states, and this is the lowest that a search found in this cell.", "The crystal comes out as a metal with its U, which suits insulators: a U favours moments, and an order of charges or orbitals that would open a gap can be missed."]}}